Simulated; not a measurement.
{"formula": "Ta3Nb3Au", "space_group": "P-1", "property": "electric field gradients and quadrupole couplings", "method": {"name": "r²SCAN", "program": "dft", "known_error": "These runs use's own PAW data, which differ from the ground state's."}, "notes": ["The gradients are for atoms at rest. Vzz is the tensor's principal value of largest size. A coupling is the size of eQVzz/h, for the isotope's tabulated quadrupole moment Q (Stone, IAEA, INDC(NDS)-0833, 2021). A site's number counts its element's sites in the structure's order.", "Spin–orbit coupling is left out, which can move the gradients at and beside Ta and Au. In our tests it moved some heavy elements' by next to nothing, and Bi's in Bi₂Se₃ by over half."], "caution": "Some of these results are doubtful; see the notes after them.", "structure": {"cell": {"a": 5.729, "b": 7.118, "c": 7.191, "alpha": 118.2, "beta": 98.66, "gamma": 97.08}, "sites": [["Ta", "2i", 0.05, 0.2885, 0.4343], ["Ta", "2i", 0.2415, 0.9925, 0.9974], ["Ta", "2i", 0.3823, 0.1493, 0.7247], ["Nb", "2i", 0.1085, 0.8572, 0.2854], ["Nb", "2i", 0.177, 0.423, 0.1384], ["Nb", "2i", 0.3209, 0.5745, 0.8597], ["Au", "2i", 0.4576, 0.724, 0.5746]], "relaxed_in": "r²SCAN", "starting_structure": "a calculated one from the Alexandria database"}, "values": {"sites": {"Ta1": {"Vzz_1e21_V_per_m2": 13.9, "asymmetry": 0.28, "isotope": "181Ta", "quadrupole_coupling_size_MHz": 1069, "highest_NQR_line_MHz": 227}, "Ta2": {"Vzz_1e21_V_per_m2": 12.2, "asymmetry": 0.37, "isotope": "181Ta", "quadrupole_coupling_size_MHz": 939, "highest_NQR_line_MHz": 198}, "Ta3": {"Vzz_1e21_V_per_m2": 4.07, "asymmetry": 0.82, "isotope": "181Ta", "quadrupole_coupling_size_MHz": 312, "highest_NQR_line_MHz": 62.0}, "Nb1": {"Vzz_1e21_V_per_m2": -6.98, "asymmetry": 0.19, "isotope": "93Nb", "quadrupole_coupling_size_MHz": 54.0, "highest_NQR_line_MHz": 8.97}, "Nb2": {"Vzz_1e21_V_per_m2": 5.92, "asymmetry": 0.22, "isotope": "93Nb", "quadrupole_coupling_size_MHz": 45.8, "highest_NQR_line_MHz": 7.61}, "Nb3": {"Vzz_1e21_V_per_m2": 6.32, "asymmetry": 0.16, "isotope": "93Nb", "quadrupole_coupling_size_MHz": 48.9, "highest_NQR_line_MHz": 8.14}, "Au": {"Vzz_1e21_V_per_m2": 8.73, "asymmetry": 0.64, "Vzz_axis": "along its bonds to Au and Ta", "isotope": "197Au", "quadrupole_coupling_size_MHz": 115, "highest_NQR_line_MHz": 61.5}}}, "ground_state": {"method": "r²SCAN", "program": "dft", "energy_above_hull_meV_per_atom": 50, "magnetic_order": "none"}, "notes_on_the_results": {"notes": ["By Löwdin's projections in the DFT code, Au's d orbitals hold 9.43 electrons, and dxy + dx²−y² − (dxz + dyz)/2 − dz² is −0.03, with z along the axis of Vzz. These counts move charge from anions to cations, so they compare only between sites with like neighbours, and to about 0.03 electron. A positive imbalance makes Vzz more positive, but uneven p orbitals, which aren't counted, often outweigh it.", "The gradient at Au is less sure than the known error says. Those of linear gold(I) were 11 to 38% too small, and those of square-planar gold(III) up to 1.9 mm/s off, most of all where the measured one is near zero.", "At Ta1, Ta2, Ta3, Nb1, Nb2 and Nb3, a coarser mesh of k-points may change the gradient by up to a quarter, or by 0.04 × 10²¹ V/m² where it is small.", "Where the asymmetry is near 1, Vzz's sign and axis say little."]}, "run_times": {"this_property": ["r²SCAN single point with electric field gradients (14 atoms, 792 k-points): 2.2 min on 16 vCPUs (Intel Xeon).", "r²SCAN single point with electric field gradients on a coarser k-mesh as a check (14 atoms, 378 k-points): 94 s on 16 vCPUs (Intel Xeon).", "r²SCAN single point (14 atoms, 378 k-points): 59 s on 16 vCPUs (Intel Xeon).", "Together these used 75 vCPU-minutes."]}}